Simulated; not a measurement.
{"formula": "SrTaAsO6", "space_group": "P312", "property": "infrared spectrum", "method": {"name": "r²SCAN, from the harmonic vibrations at Γ and the Born charges", "program": "dft", "known_error": "In our tests of r²SCAN on 200 measured infrared and Raman lines of 41 crystals, half of the frequencies were within 1.6% and nine in ten within 7%, soft ones worst, but no intensity was compared with a measurement."}, "notes": ["By symmetry, the optical modes are 3A1, seen in Raman spectra alone; 5A2, seen in infrared spectra alone; and 8E, seen in both Raman and infrared spectra.", "Only a few kinds of bond are examined in naming a mode's motion, so it may also stretch others.", "The lines are at their harmonic, transverse frequencies. Stability away from Γ wasn't calculated. Intensities are areas, averaged over directions and for a mole of the formula as it's written. A relative one has the largest as 100, and is null where symmetry forbids the line. Brackets give the direction of the field that is absorbed. Only the main shares of the kinetic energy are given.", "The values leave out spin–orbit coupling.", "The remaining notes are on the crystal's structure and ground state.", "In a wide-gap oxide of Ti, V, Nb, Ta, Mo or W, the gap in r²SCAN is typically 0 to 15% below the measured edge of absorption, by our tests."], "values": {"infrared_active_lines": 13, "strongest_line_cm-1": 473, "its_intensity_km_per_mol": 3460, "total_intensity_km_per_mol": 7421, "highest_polar_longitudinal_frequency_cm-1": 721, "lines": [{"frequency_cm-1": 78, "symmetry": "A2 (∥ c)", "relative_intensity": 2, "raman_active": false, "kinetic_energy": "As 43%, Ta 35%, O 20%"}, {"frequency_cm-1": 124, "symmetry": "E (⊥ c)", "relative_intensity": 4, "raman_active": true, "kinetic_energy": "Sr 80%"}, {"frequency_cm-1": 145, "symmetry": "A2 (∥ c)", "relative_intensity": 4, "raman_active": false, "kinetic_energy": "Sr 68%, Ta 16%, O 15%"}, {"frequency_cm-1": 222, "symmetry": "E (⊥ c)", "relative_intensity": 3, "raman_active": true, "kinetic_energy": "O 91%"}, {"frequency_cm-1": 269, "symmetry": "E (⊥ c)", "relative_intensity": 34, "raman_active": true, "kinetic_energy": "O 62%, Ta 31%"}, {"frequency_cm-1": 270, "symmetry": "A2 (∥ c)", "relative_intensity": 0, "raman_active": false, "kinetic_energy": "O 75%"}, {"frequency_cm-1": 321, "symmetry": "A1", "relative_intensity": null, "raman_active": true, "kinetic_energy": "O 100%"}, {"frequency_cm-1": 361, "symmetry": "E (⊥ c)", "relative_intensity": 29, "raman_active": true, "kinetic_energy": "As 56%, O 39%"}, {"frequency_cm-1": 473, "symmetry": "E (⊥ c)", "relative_intensity": 100, "raman_active": true, "kinetic_energy": "O 87%", "motion": "stretches As–O"}, {"frequency_cm-1": 483, "symmetry": "E (⊥ c)", "relative_intensity": 4, "raman_active": true, "kinetic_energy": "O 100%", "motion": "stretches As–O"}, {"frequency_cm-1": 547, "symmetry": "A2 (∥ c)", "relative_intensity": 15, "raman_active": false, "kinetic_energy": "O 80%, As 18%", "motion": "stretches As–O"}, {"frequency_cm-1": 575, "symmetry": "E (⊥ c)", "relative_intensity": 2, "raman_active": true, "kinetic_energy": "O 99%"}, {"frequency_cm-1": 618, "symmetry": "A2 (∥ c)", "relative_intensity": 14, "raman_active": false, "kinetic_energy": "O 88%"}, {"frequency_cm-1": 669, "symmetry": "E (⊥ c)", "relative_intensity": 1, "raman_active": true, "kinetic_energy": "O 96%"}, {"frequency_cm-1": 672, "symmetry": "A1", "relative_intensity": null, "raman_active": true, "kinetic_energy": "O 100%", "motion": "stretches As–O"}, {"frequency_cm-1": 768, "symmetry": "A1", "relative_intensity": null, "raman_active": true, "kinetic_energy": "O 100%"}]}, "structure": {"cell": {"a": 5.128, "c": 5.345}, "sites": [["Sr", "1a", 0, 0, 0], ["Ta", "1d", "1/3", "2/3", 0.5], ["As", "1f", "2/3", "1/3", 0.5], ["O", "6l", 0.3939, 0.0208, 0.3023]], "relaxed_in": "r²SCAN", "starting_structure": "a calculated one from the Alexandria database"}, "ground_state": {"method": "r²SCAN", "program": "dft", "energy_above_hull_meV_per_atom": 71, "magnetic_order": "none"}, "notes_on_the_results": {"notes": ["The Born charges, as means over directions and each element's atoms, are 2.70 for Sr, 5.50 for Ta, 4.46 for As and −2.11 for O. A line's dipole needn't follow from the mean Born charges, since their principal values run from 3.50 to 6.50 for Ta, from 2.50 to 5.45 for As and from −3.30 to −1.09 for O."]}, "run_times": {"this_property": ["r²SCAN DFPT Γ-point phonons, permittivity and Born charges with their ground state (9 atoms, 81 k-points, further k-points of its own for the field's response): 10 s on 16 vCPUs (AMD EPYC)."]}}